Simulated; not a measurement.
{"formula": "Sc2Ni2Sn", "space_group": "P4/mbm", "property": "plasma frequency and Fermi velocity", "method": {"name": "r²SCAN", "program": "The DFT code and BoltzTraP2 26.3.1", "known_error": "In our tests on 28 metals, its plasma frequencies missed the measured ones by 13% in the median and were mostly too high, most of all in the magnets Fe and FeSn, at 1.7 and 2.6 times the measured."}, "notes": ["BoltzTraP2 interpolated the bands from 784 irreducible k-points. The sums over the Fermi surface are at 300 K, without spin–orbit coupling. The plasma frequency is Drude's, unscreened. All electrons are taken to have one mean free path λ, which isn't calculated. Correlations that make electrons heavier are left out."], "caution": "The crystal's structure or ground state is in some doubt; see the notes after the results.", "structure": {"cell": {"a": 7.08, "c": 3.356}, "sites": [["Sc", "4g", 0.1693, 0.6693, 0], ["Ni", "4h", 0.3762, 0.8762, 0.5], ["Sn", "2b", 0, 0, 0.5]], "relaxed_in": "r²SCAN", "starting_structure": "a measured one from the Crystallography Open Database"}, "values": {"plasma_frequency_eV": 4.32, "rms_fermi_velocity_1e5_m_per_s": 4.17, "resistivity_times_mean_free_path_1e-16_ohm_m2": 12.5, "lowest_plasma_frequency_eV": 3.15, "highest_plasma_frequency_eV": 6.0, "resistivity_times_mean_free_path_along_best_axis_1e-16_ohm_m2": 7.59, "resistivity_times_mean_free_path_along_worst_axis_1e-16_ohm_m2": 18.4}, "ground_state": {"method": "r²SCAN", "program": "dft", "energy_above_hull_meV_per_atom": 12, "magnetic_order": "none"}, "notes_on_the_results": {"notes": ["The plasma frequency is 3.15 eV in the ab plane and 6.00 along c, with a root mean square of 4.32.", "The resistivity times λ is 18.4 × 10⁻¹⁶ Ω m² in the ab plane and 7.59 along c, with a harmonic mean of 12.5.", "The remaining notes are on the crystal's structure and ground state.", "Learned potentials relaxed some other structures of this formula and put them higher, and DFT didn't calculate them, so one may still be lower."]}, "run_times": {"this_property": ["r²SCAN single point with band energies (10 atoms, 252 k-points, bands at 60 k-points): 16 s on 4 vCPUs (AMD EPYC).", "r²SCAN single point with band energies, 6 runs (10 atoms, 252 k-points): from 10 s (bands at 138 k-points) to 18 s (bands at 784 k-points) on 16 vCPUs (AMD EPYC), summing to 77 s.", "BoltzTraP2, band interpolation and Boltzmann transport, 4 runs (10 atoms): from 3 s (8 bands, 60 irreducible k-points) to 8 s (10 bands, 784 irreducible k-points) on 4 vCPUs (AMD EPYC), summing to 19 s.", "Together these used 23 vCPU-minutes."]}}